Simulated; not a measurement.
{"formula": "W3CrB2", "space_group": "Fmm2", "property": "magnetic ground state among collinear orders", "method": {"name": "r²SCAN", "program": "dft", "known_error": "On metals of V to Ni other than oxides and halides in our tests, it told rightly whether a magnet has a net moment or is an antiferromagnet in 82 of 96, made strong magnets' net moments 14% too large on average, and gave moments to 13 of 22 that have no magnetic order. Its competing phases and elements may have used any of our builds. Put on one zero, their energies agreed within 0.13 meV per atom in nine of ten, but about one magnetic run in fifty ended in another state."}, "notes": ["The moments are spins alone, and a site's is that within a sphere whose radius is about 0.4 of its atom's shortest bond.", "A label such as W1 counts that element's sites, in the structure's order.", "The values with spin–orbit coupling rest on a further run, with no atom moved and the spins started along c. All the others leave it out.", "The polarisation is averaged over about 0.1 eV.", "Moments that are too large can reverse the polarisation's sign, as they do in iron.", "r²SCAN puts the magnetic metals Cr, Fe and Co too low in energy beside many of their compounds, so one that has been made can seem unstable, most of all where that element is among its competing phases.", "In our tests r²SCAN made most magnetic metals' net moments too large, a few by over half. A weak moment can be several times too large, and even a large one may not be real."], "caution": "Some of these results are doubtful; see the notes after them.", "values": {"magnetic_order": "ferromagnetic", "kind_of_order_is_decided_in_this_method": false, "net_moment_μB_per_formula_unit": 1.64, "magnetisation_T": 0.27, "site_moments_μB": {"W1": -0.08, "Cr": 1.64, "B": -0.04}, "spin_polarisation_at_fermi_level_percent": 43, "with_spin_orbit": {"sizes_of_spin_moments_μB": {"Cr": 1.64}, "net_spin_moment_μB_per_formula_unit": 1.59}, "without_it_on_the_same_k_points": {"sizes_of_spin_moments_μB": {"Cr": 1.62}, "net_spin_moment_μB_per_formula_unit": 1.58}, "list_of_orders": [{"order": "parallel spins", "energy_meV_per_magnetic_atom": 0}, {"order": "spins opposed in half of the Cr–Cr pairs at 4.51 Å, none at 4.55 Å and half at 5.50 Å", "energy_meV_per_magnetic_atom": 0.1}, {"order": "spins opposed in all of the Cr–Cr pairs at 4.51 Å, none at 4.55 Å and all at 5.50 Å", "energy_meV_per_magnetic_atom": 17.2}, {"order": "spins opposed in half of the Cr–Cr pairs at 4.51 Å, half at 4.55 Å and all at 5.50 Å", "energy_meV_per_magnetic_atom": 29}]}, "structure": {"cell": {"a": 4.648, "b": 7.821, "c": 7.729}, "sites": [["W", "4a", 0, 0, 0], ["W", "8c", 0, 0.168, 0.3314], ["Cr", "4a", 0, 0, 0.6571], ["B", "8b", 0.25, 0.25, 0.0826]], "relaxed_in": "r²SCAN", "starting_structure": "a calculated one from the Open Quantum Materials Database"}, "ground_state": {"method": "r²SCAN", "program": "dft", "energy_above_hull_meV_per_atom": 78}, "notes_on_the_results": {"notes": ["By their coarse meshes of k-points, the list's energies can be several meV off.", "The magnetic order is undecided, since the lowest states are too close to rank with confidence. One of them has opposed spins and no net moment, and the values are for another.", "This is the lowest state found from 13 collinear starts. The list's distances and energies, per Cr, are from rougher runs with fewer k-points, on the structure relaxed from parallel spins. With the two compared states relaxed and with the full k-points, the best other state lies 0.7 meV per Cr higher. The best other state turns over less often than the simplest orders do, as with two layers up and two down, or unevenly, as with one spin in four. Against parallel spins, the lowest of the simplest lies at +14.8 meV per Cr with the full k-points. The list leaves out further states, from +47 up.", "By our own fit to the orders' energies, the couplings compete. So a non-collinear order, which this search leaves out, may be lower."]}}